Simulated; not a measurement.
{"formula": "Bi2Ga4O9", "space_group": "Pbam", "property": "Seebeck coefficient against doping and temperature", "of": {"carriers": "electrons"}, "method": {"name": "Boltzmann equation at a constant relaxation time, on HSE06's bands with spin–orbit coupling, as our own script fitted them to its levels and r²SCAN's", "program": "The DFT code and BoltzTraP2 26.3.1", "known_error": "In our only tests with gaps over 1 eV in r²SCAN, on three oxides and TiCoSb, whose gaps reach 2.2 eV, it fell short of all 14 measured coefficients, typically by a third."}, "notes": ["BoltzTraP2 interpolated the bands from 259 k-points that symmetry leaves distinct, and misses further points near the edges by about 2 meV.", "Each mass is that of one parabolic band with as many electrons and the same conductivity or Seebeck coefficient.", "The values without an axis are for grains of all orientations side by side.", "While one sign of carrier conducts, the coefficient depends on how the relaxation time changes with energy, and not on its length. The second set of values has scattering in proportion to the density of states, which in doped crystals missed measurements by more, nearly always falling short, and sometimes had the wrong sign.", "Doping only moves the Fermi level in the static crystal's bands, which is crude at 10²¹ per cm³. Phonon drag and polarons are left out, and whether the crystal can be so doped or so heated isn't calculated.", "The remaining notes are on the crystal's structure and ground state.", "With spin–orbit coupling a gap in r²SCAN is usually too narrow, so it needn't be nearer the real one than the gap without."], "caution": "The crystal's structure or ground state is in some doubt; see the notes after the results.", "structure": {"cell": {"a": 7.965, "b": 8.311, "c": 5.906}, "sites": [["Bi", "4g", 0.1748, 0.3297, 0], ["Ga", "4e", 0, 0, 0.2582], ["Ga", "4h", 0.1492, 0.6632, 0.5], ["O", "2d", 0, 0.5, 0.5], ["O", "4g", 0.1473, 0.0685, 0], ["O", "4h", 0.1321, 0.0927, 0.5], ["O", "8i", 0.1301, 0.7929, 0.2433]], "relaxed_in": "r²SCAN", "starting_structure": "a calculated one from the Materials Project"}, "values": {"net_doping_per_cm3": [1e+18, 1e+19, 1e+20, 1e+21], "seebeck_coefficient_microvolt_per_K": {"300 K": [-461, -267, -104, -30], "600 K": [-562, -366, -184, -62], "900 K": [-626, -428, -239, -89]}, "seebeck_coefficient_with_scattering_by_density_of_states_microvolt_per_K": {"300 K": [-407, -216, -61, -2], "600 K": [-494, -297, -114, -11], "900 K": [-548, -350, -160, -25]}, "seebeck_coefficient_by_axis_microvolt_per_K": {"a": {"300 K": [-462, -268, -106, -42], "600 K": [-567, -371, -191, -77], "900 K": [-637, -440, -252, -104]}, "b": {"300 K": [-463, -269, -109, -34], "600 K": [-577, -381, -203, -68], "900 K": [-644, -447, -257, -92]}, "c": {"300 K": [-459, -265, -99, 4], "600 K": [-548, -351, -165, -16], "900 K": [-597, -400, -207, -45]}}, "conductivity_over_relaxation_time_1e18_per_ohm_m_s": {"300 K": [0.038, 0.38, 3.6, 23], "600 K": [0.035, 0.35, 3.3, 22], "900 K": [0.03, 0.3, 2.9, 20]}, "conductivity_over_relaxation_time_by_axis_1e18_per_ohm_m_s": {"a": {"300 K": [0.054, 0.54, 5.2, 39], "600 K": [0.05, 0.5, 4.8, 37], "900 K": [0.045, 0.45, 4.4, 35]}, "b": {"300 K": [0.018, 0.18, 1.7, 16], "600 K": [0.017, 0.17, 1.7, 15], "900 K": [0.016, 0.16, 1.6, 13]}, "c": {"300 K": [0.043, 0.43, 3.9, 16], "600 K": [0.037, 0.37, 3.4, 14], "900 K": [0.029, 0.29, 2.6, 13]}}, "fermi_level_above_the_conduction_band_bottom_eV": {"300 K": [-0.07, -0.01, 0.09, 0.32], "600 K": [-0.21, -0.08, 0.06, 0.3], "900 K": [-0.37, -0.19, 0.01, 0.28]}, "conductivity_mass_in_electron_masses": {"300 K": [0.73, 0.74, 0.78, 1.2], "600 K": [0.81, 0.81, 0.85, 1.3], "900 K": [0.93, 0.94, 0.98, 1.4]}, "seebeck_mass_in_electron_masses": {"300 K": [0.78, 0.78, 0.81, 1.0], "600 K": [0.85, 0.86, 0.9, 1.1], "900 K": [0.93, 0.93, 0.96, 1.0]}, "highest_power_factor_over_relaxation_time_1e10_W_per_m_K2_s": {"300 K": 4.1, "600 K": 12, "900 K": 20}, "doping_at_that_power_factor_per_cm3": {"300 K": 4e+20, "600 K": 3e+20, "900 K": 4e+20}, "seebeck_coefficient_at_that_power_factor_microvolt_per_K": {"300 K": -60, "600 K": -123, "900 K": -150}, "with_a_coefficient_of_at_least_100_microvolt_per_K": {"highest_power_factor_over_relaxation_time_1e10_W_per_m_K2_s": {"300 K": 4.0}, "doping_at_that_power_factor_per_cm3": {"300 K": 7e+19}, "seebeck_coefficient_at_that_power_factor_microvolt_per_K": {"300 K": -128}}, "gap_of_these_bands_eV": 4.08}, "ground_state": {"method": "r²SCAN", "program": "dft", "energy_above_hull_meV_per_atom": 0, "magnetic_order": "none"}, "notes_on_the_results": {"notes": ["The bands are r²SCAN's, corrected by a fit to HSE06's own levels at 48 k-points. Near the edges the fit misses a point that is left out of it by about 16 meV, on average.", "The bands have a gap of 4.08 eV, against a gap of 3.28 eV in r²SCAN with spin–orbit coupling.", "Within 0.3 eV of their bottom, the conduction bands have minima at the zone-boundary point k = (0, 0, 0.5) (one valley) and at Γ (one valley, 0.17 eV higher). Here k is in the reciprocal axes of the conventional cell. Near the valence band's top the fit misses one of HSE06's own levels by 82 meV. Valleys with a barrier of under 15 meV between them count as one.", "The highest power factor is sought among the dopings of 10¹⁷ to 10²¹ per cm³ that give the coefficient the carriers' own sign, and leave the Fermi level within 0.5 eV of the gap. At 300 K its coefficient is under 100 μV/K in size, so the carriers' own conduction of heat would leave a poor thermoelectric.", "The remaining notes are on the crystal's structure and ground state.", "The crystal's relaxation began in space group Pnma with 60 atoms in the primitive cell, and ended within 0.03 Å of the higher symmetry of space group Pbam.", "The ground state's band edges weren't searched for again with spin–orbit coupling, so its gap with that may be too wide.", "Without spin–orbit coupling, a wide gap in r²SCAN of an oxide of Bi is typically within about 10% of the measured edge of absorption."]}, "run_times": {"this_property": ["r²SCAN+SOC single point with band energies, 9 runs (30 atoms, 24 k-points): from 17 s (bands at 6 k-points) to 65 s (bands at 25 k-points) on 16 vCPUs, summing to 6.3 min.", "Gaussian-process model of a hybrid's correction to the bands, 4 runs: 1 to 2 s each on 4 vCPUs (AMD EPYC), summing to 7 s.", "HSE06+SOC single point with band energies, 7 runs (30 atoms, 12 k-points, bands at 6 k-points, light settings): 80 s to 3.6 min each on 32 vCPUs, summing to 19 min.", "BoltzTraP2, band interpolation and Boltzmann transport (30 atoms, 21 bands, 259 irreducible k-points): 5 s on 4 vCPUs (AMD EPYC).", "BoltzTraP2, band interpolation and search for valleys (30 atoms, 21 bands, 259 irreducible k-points): 2 s on 4 vCPUs (AMD EPYC).", "Together these used 12 vCPU-hours."]}}